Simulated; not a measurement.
{"formula": "Ag2IrF6", "space_group": "P4_2/mnm", "property": "Bader charges", "method": {"name": "r²SCAN, with Bader's analysis of the density", "program": "our DFT code", "known_error": "In our tests on over 100 crystals, our DFT code's and VASP's mean charges of an element differed by 0.01 e in the median, and by about 0.3 e at most, in perchlorates, where our DFT code's match a calculation with all the electrons."}, "notes": ["A Bader charge is not an oxidation state: in a salt it's usually smaller, and in an alloy it also counts how the atoms share the space.", "Our own script averages the atoms' charges, and gives any maximum of the density on a bond between two like atoms of a non-metal or metalloid to those atoms.", "The values leave out spin–orbit coupling.", "The remaining notes are on the crystal's structure and ground state.", "The magnetic orders were compared without spin–orbit coupling, which is strong on Ir, and can change which is lowest.", "r²SCAN can choose the wrong magnetic order, or give one to a crystal that really has none."], "caution": "The crystal's structure or ground state is in some doubt; see the notes after the results.", "values": {"mean_charges_e": {"Ag": 0.85, "Ir": 2.14, "F": -0.64}, "mean_basin_volumes_Å3": {"Ag": 20.3, "Ir": 12.6, "F": 14.5}}, "structure": {"cell": {"a": 5.146, "c": 10.644}, "sites": [["Ag", "4e", 0, 0, 0.3366], ["Ir", "2a", 0, 0, 0], ["F", "4f", 0.2659, 0.2659, 0], ["F", "8j", 0.3227, 0.3227, 0.3611]], "relaxed_in": "r²SCAN", "starting_structure": "a calculated one from the Open Quantum Materials Database"}, "ground_state": {"method": "r²SCAN", "program": "our DFT code", "energy_above_hull_meV_per_atom": 0, "magnetic_order": "antiferromagnetic", "kind_of_order_is_decided_in_this_method": false}, "notes_on_the_results": {"notes": ["The remaining notes are on the crystal's structure and ground state.", "The magnetic order is undecided, since the lowest states are too close to rank with confidence.", "The gap depends on the order: in r²SCAN and on the same k-points, another state, with a net moment of 1.0 μB per formula unit, has a gap that is 0.11 eV narrower.", "The ground state's band edges weren't searched for again with spin–orbit coupling, so its gap with that may be too wide.", "Without a U, the gap in r²SCAN of a compound with moments on an open d shell can be several times too narrow."]}, "run_times": {"this_property": ["Our DFT code, r²SCAN single point with Bader charges (36 atoms, 64 k-points, spin-polarised): 79 s on 16 vCPUs (AMD EPYC)."]}}